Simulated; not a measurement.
{"formula": "Sc2V4Cu3C3", "space_group": "C2/c", "property": "plasma frequency and Fermi velocity", "method": {"name": "r²SCAN", "program": "The DFT code and BoltzTraP2 26.3.1", "known_error": "In our tests on 28 metals, its plasma frequencies missed the measured ones by 13% in the median and were mostly too high, most of all in the magnets Fe and FeSn, at 1.7 and 2.6 times the measured."}, "notes": ["BoltzTraP2 interpolated the bands from 4221 irreducible k-points. The sums over the Fermi surface are at 300 K, without spin–orbit coupling. The plasma frequency is Drude's, unscreened. All electrons are taken to have one mean free path λ, which isn't calculated. Correlations that make electrons heavier are left out."], "structure": {"cell": {"a": 8.948, "b": 5.173, "c": 13.123, "beta": 103.34}, "sites": [["Sc", "8f", 0.04, 0.0797, 0.8823], ["V", "8f", 0.1097, 0.4055, 0.0794], ["V", "8f", 0.2285, 0.4216, 0.4205], ["Cu", "4e", 0, 0.4195, 0.25], ["Cu", "8f", 0.2472, 0.1608, 0.2511], ["C", "4c", 0.25, 0.25, 0], ["C", "8f", 0.0865, 0.2597, 0.5001]], "relaxed_in": "r²SCAN", "starting_structure": "a calculated one from the Open Quantum Materials Database"}, "values": {"plasma_frequency_eV": 2.69, "rms_fermi_velocity_1e5_m_per_s": 2.09, "resistivity_times_mean_free_path_1e-16_ohm_m2": 15.1, "lowest_plasma_frequency_eV": 2.29, "highest_plasma_frequency_eV": 3.01, "resistivity_times_mean_free_path_along_best_axis_1e-16_ohm_m2": 12.4, "resistivity_times_mean_free_path_along_worst_axis_1e-16_ohm_m2": 20.0}, "ground_state": {"method": "r²SCAN", "program": "dft", "energy_above_hull_meV_per_atom": 42, "magnetic_order": "none"}, "notes_on_the_results": {"notes": ["The plasma frequency is 3.01 eV at 4° from a, 2.73 along b and 2.29 at 4° from the normal to the ab plane, with a root mean square of 2.69. On their own k-mesh, these sums have 0.78 states per eV and atom at the Fermi level.", "The resistivity times λ is 12.4 × 10⁻¹⁶ Ω m² at 4° from a, 14.7 along b and 20.0 at 4° from the normal to the ab plane, with a harmonic mean of 15.1."]}, "run_times": {"this_property": ["r²SCAN single point with band energies, 17 runs (24 atoms, 160 k-points): from 25 s (bands at 70 k-points) to 6.2 min (bands at 603 k-points) on 16 vCPUs, summing to 27 min.", "BoltzTraP2, band interpolation and Boltzmann transport, 4 runs (24 atoms, 10 bands): from 3 s (70 irreducible k-points) to 9 s (1,469 irreducible k-points) on 4 vCPUs (AMD EPYC), summing to 18 s.", "BoltzTraP2, band interpolation and Boltzmann transport (24 atoms, 10 bands, 4,221 irreducible k-points): 42 s on 32 vCPUs (AMD EPYC).", "Together these used 7.6 vCPU-hours."]}}